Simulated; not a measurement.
{"subject": "Diffusion of one Fe adatom on monolayer MoTe₂", "series": ["Adatoms on monolayer MoTe₂, in which the adatom changes", "Fe adatoms on free-standing monolayers, in which the monolayer changes"], "substrate": "The cell has Mo₁₆Te₃₂ and one adatom, in 14.16 × 14.16 Å at 60°, and is 19.1 Å high. The sheet is free-standing, with no atom held, and its unstrained r²SCAN+rVV10 lattice constant is 3.540 Å. The clean slab was relaxed in each semilocal method, also from one random shake, which found nothing lower by over 0.02 eV.", "method": {"r²SCAN+rVV10": "Plane-wave PAW in the DFT code, with a cutoff of 510 eV (the middle of a smooth one), 2 × 2 k-points centred on Γ, Gaussian smearing of 0.01 eV extrapolated to zero, and a dipole correction. Spin is collinear, with a free moment. Each site and saddle is converged to 0.03 eV/Å on DFT's own forces, and each saddle's DFT curvature along its path is negative or nearly zero, unless a doubt says otherwise. Forces had an SCF tolerance of 1e-6 eV an atom, which is looser than the default. Each energy had the default, and the program's search for lower electronic states.", "rev-vdW-DF2": "Converged in the same way at its own lattice constant (-0.0%), with a cutoff of 420 eV. Its points began at r²SCAN+rVV10's, and it had no search of its own for other sites or paths.", "PBEsol": "Converged in the same way at its own lattice constant (-1.4%), with a cutoff of 420 eV. Its points began at r²SCAN+rVV10's, and it had no search of its own for other sites or paths.", "HSE06+D3(BJ)": "Single points on r²SCAN+rVV10's structures, at 420 eV, with the search for lower electronic states. D3 has its published weights, under which its coefficients can jump along a path, so the barriers are HSE06's without it. Only each route's highest saddle was repeated.", "search": "The learned potential PET-OMat-S v1.0.0, corrected to this case's 24 r²SCAN+rVV10 points, proposed the structures. From 8 unlike places it found 3 sites and traced 4 paths between sites. Exchange with the surface's atoms isn't covered. Every energy here is DFT's, but which sites a saddle joins, and the stability of each point in other directions, rest on that corrected potential.", "left_out": "The energies have no zero-point or thermal part, and no spin–orbit coupling. The cell is neutral, and the surface has no defects but those named."}, "known_errors": ["Against 87 measured barriers on flat faces, mostly of metals, r²SCAN+rVV10's median error is 26% (0.08 eV), more often too high than too low, which misses our mark of 20%. Between cases that share an adatom or a substrate and differ by over 0.1 eV, it has the right order in 169 of 186 pairs, with a mean error of 47% of the mean difference. The measurements have errors too, and those of different laboratories sometimes differ severalfold. Only 9 of them aren't on metals (Ge(001), Si(001), TiO2(110), graphene), and there the median error is 31% (0.09 eV), or 26% in PBEsol.", "Against 26 measured adsorption energies of metal atoms, nearly all on metals, r²SCAN+rVV10's median error is 26% (0.53 eV; always guessing the measured median gives 15%), and it binds too strongly in 21. That misses our mark of 10%.", "A harder search from other starts, begun on another potential, was made for 10 random cases of this sort. It changed 1 of 8 barriers by over 0.03 eV (+0.03 eV), and 1 more had a value in only one of the searches. Rearranged structures are only met by chance, and it met one over 0.1 eV below the usual search's lowest in none of those cases. In one its lowest site was 0.4 eV (15%) higher.", "In 5 random cases on sheets, a wider cell changed barriers by a mean of 0.01 eV (2% of their mean size) and at most 0.02 eV, and adsorption energies by a mean of 0.03 eV (1% of their mean size) and at most 0.08 eV. In 1 case the larger cell gave no barrier."], "meanings": "An adsorption energy is from the clean slab and the free atom, and is negative where the atom binds. A barrier for hopping is the highest saddle on the lowest route that was found from the adatom's lowest site to a copy of it, less that site's energy. A structure counts as rearranged, and not as a site, if an atom of the slab has left its place, or if the adatom lies over 2 Å below where it would touch the slab from above (by covalent radii).", "doubts": ["Some of these results are doubtful; see the notes after them."], "energies_eV": {"barrier for hopping, in the easiest direction": {"r²SCAN+rVV10": 0.6, "rev-vdW-DF2": 0.836, "PBEsol": 1.072, "HSE06": 0.013}, "adsorption energy": {"r²SCAN+rVV10": -1.649, "rev-vdW-DF2": -1.835, "PBEsol": -2.385, "HSE06+D3(BJ)": -0.944}}, "agreement_between_methods": ["The barrier for hopping spans 1.059 eV among these 4 methods, or 168% of their mean size.", "The adsorption energy spans 1.441 eV among these 4 methods, or 85% of their mean size.", "They agree on the sign of each energy that more than one of them gives."], "rates_per_second": {"about": "At 25, 100, 250 and 400 °C, for crossing one copy of that saddle from the site that its barrier counts from, by transition-state theory with no tunnelling or recrossing. Every method takes r²SCAN+rVV10's prefactors, which treat the adatom alone, on a held slab, as a quantum harmonic oscillator. The prefactors haven't been checked against measurements, and an error of 0.1 eV in a barrier changes a rate 49-fold at 25 °C and 5.6-fold at 400 °C.", "hopping, in the easiest direction": {"prefactor": "2.7e13, 2.6e13, 2.5e13, 2.4e13 (from vibrations of 5.7, 6.8 and 6.8 THz at the site, and 2.9 and 3.8 THz across the saddle)", "note": "The barrier is under 3 kT from 25 °C in HSE06. The motion is then no longer by separate hops, and the rate is only a scale.", "r²SCAN+rVV10": "1.9e3, 2.0e5, 4.1e7, 7.8e8", "rev-vdW-DF2": "2.0e-1, 1.3e2, 2.2e5, 1.3e7", "PBEsol": "2.0e-5, 8.5e-2, 1.2e3, 2.3e5", "HSE06": "1.6e13, 1.7e13, 1.8e13, 1.9e13", "fastest_over_slowest": "8.0e17, 2.0e14, 1.6e10, 8.5e7"}}, "routes_in_r²SCAN+rVV10": {"barrier for hopping, in the easiest direction": "Routes of this height span the whole plane. On the corrected potential one of them has 4 moves, of 0.5, 2.1, 2.1 and 0.5 Å, and advances by (-1.8, 3.1) Å."}, "sites_and_saddles_in_r²SCAN+rVV10": {"lowest site": {"place": "the site above Mo", "nearest_neighbours_A": "3 Te at 2.42, 1 Mo at 2.66", "height_over_the_clean_slab's_outermost_atom_A": 0.99, "most_displaced_atom_of_the_slab": "Te, by 0.23 Å", "adatom's_Bader_charge_e": 0.32, "adatom's_Hirshfeld_moment_muB": 2.46, "cell's_moment_muB": 2.0, "highest_filled_and_lowest_empty_level_at_the_sampled_k_points_from_the_vacuum_eV": {"r²SCAN+rVV10": [-4.43, -3.65], "HSE06+D3(BJ)": [-4.18, -3.41]}, "atoms_around_the_adatom_A": "Fe 0.00 0.00 0.00; Te 0.00 -2.25 -0.89; Te 1.95 1.12 -0.89; Te -1.95 1.12 -0.89; Mo 0.00 0.00 -2.66; Te 3.56 -2.05 -0.98; Te -3.56 -2.06 -0.98; Te 0.00 4.11 -0.98"}, "saddle of the hop": {"energy_over_the_lowest_site_eV": 0.6, "place": "0.7 Å from a hexagon's centre", "nearest_neighbours_A": "1 Te at 2.64, 1 Te at 2.65", "height_over_the_clean_slab's_outermost_atom_A": 1.9, "most_displaced_atom_of_the_slab": "Te, by 0.04 Å", "adatom's_Bader_charge_e": 0.29, "adatom's_Hirshfeld_moment_muB": 3.5, "cell's_moment_muB": 4.0, "highest_filled_and_lowest_empty_level_at_the_sampled_k_points_from_the_vacuum_eV": {"r²SCAN+rVV10": [-4.2, -3.69], "HSE06+D3(BJ)": [-4.03, -3.4]}, "adatom's_rough_share_of_the_motion_along_the_path": 0.95, "atoms_around_the_adatom_A": "Fe 0.00 0.00 0.00; Te 1.16 -1.39 -1.92; Te -0.63 1.72 -1.91; Te -2.35 -1.35 -1.88; Te 2.94 1.71 -1.88; Mo 1.17 0.68 -3.68"}, "other site 1": {"energy_over_the_lowest_site_eV": 0.111, "place": "the site above Mo", "nearest_neighbours_A": "3 Te at 2.58", "height_over_the_clean_slab's_outermost_atom_A": 1.52, "most_displaced_atom_of_the_slab": "Te, by 0.05 Å", "adatom's_Bader_charge_e": 0.34, "adatom's_Hirshfeld_moment_muB": 3.28, "cell's_moment_muB": 4.0, "highest_filled_and_lowest_empty_level_at_the_sampled_k_points_from_the_vacuum_eV": {"r²SCAN+rVV10": [-4.11, -3.7]}, "atoms_around_the_adatom_A": "Fe 0.00 0.00 0.00; Te 0.00 -2.09 -1.51; Te 1.81 1.05 -1.51; Te -1.82 1.05 -1.51; Mo 0.00 0.00 -3.29; Te 3.55 -2.05 -1.51; Te 0.00 4.11 -1.51; Te -3.56 -2.05 -1.51"}}, "clean_surface": {"band_edges_on_a_Γ_centred_3x3_mesh_from_the_vacuum_eV": {"r²SCAN+rVV10": [-5.07, -3.9], "HSE06+D3(BJ)": [-5.21, -3.7]}, "the_same_at_the_k_points_of_the_adatom's_runs,_which_can_miss_the_edges": {"r²SCAN+rVV10": [-5.17, -3.78], "HSE06+D3(BJ)": [-5.31, -3.57]}}, "free_atom": {"moment_muB": {"r²SCAN+rVV10": 4.0, "rev-vdW-DF2": 4.0, "PBEsol": 4.0, "HSE06+D3(BJ)": 4.0}}, "notes_on_the_results": {"doubts": ["In r²SCAN+rVV10, rev-vdW-DF2, PBEsol and HSE06+D3(BJ) the spin differs between a site and its saddle. The barrier assumes that it changes freely, and a crossing of the two states elsewhere on the path could lie higher."]}, "run_times": ["r²SCAN+rVV10 scan of a sheet's lattice constant in the DFT code (3 atoms): 17 s on 8 vCPUs (AMD EPYC).", "r²SCAN+rVV10 relaxation of a clean slab (48 atoms): 219 s on 16 vCPUs (AMD EPYC).", "search for sites and paths on the learned potential PET-OMat-S v1.0.0 (49 atoms): 40 s on 8 vCPUs (Intel Xeon).", "r²SCAN+rVV10 single points that steer the search in the DFT code, 6 runs (49 atoms): 25 to 37 s each on one H100.", "search for sites and paths on the learned potential PET-OMat-S v1.0.0, corrected to the DFT points so far, 3 runs (49 atoms): 76 to 118 s each on 8 vCPUs (Intel Xeon).", "r²SCAN+rVV10 points that settle a minimum, and its search for lower states, in the DFT code, 2 runs (49 atoms): 47 to 55 s each on one H100.", "r²SCAN+rVV10 points that settle a saddle, and its search for lower states, in the DFT code (49 atoms): 62 s on one H100.", "r²SCAN+rVV10 single point of a clean slab, with the search for lower states, in the DFT code (48 atoms): 861 s on 16 vCPUs (Intel Xeon).", "r²SCAN+rVV10 states of a free atom in the DFT code (1 atoms): 74 s on 8 vCPUs (AMD EPYC).", "r²SCAN+rVV10 single point of a clean slab, for its band edges, in the DFT code (48 atoms): 10 s on 32 vCPUs (Intel Xeon).", "r²SCAN+rVV10 single points for the adatom's vibrations in the DFT code, 2 runs (49 atoms): 25 to 47 s each on one H100.", "rev-vdW-DF2 scan of a sheet's lattice constant in the DFT code (3 atoms): 22 s on 8 vCPUs (AMD EPYC).", "rev-vdW-DF2 relaxation of a clean slab, 2 runs (48 atoms): 20 to 241 s each on 16 vCPUs (Intel Xeon 6975P-C, Intel Xeon Platinum 8488C).", "rev-vdW-DF2 single point of a clean slab, with the search for lower states, in the DFT code (48 atoms): 79 s on 16 vCPUs (AMD EPYC).", "rev-vdW-DF2 states of a free atom in the DFT code (1 atoms): 234 s on 8 vCPUs (AMD EPYC).", "rev-vdW-DF2 points that settle a minimum, and its search for lower states, in the DFT code, 2 runs (49 atoms): 24 to 26 s each on one H100.", "rev-vdW-DF2 points that settle a saddle, and its search for lower states, in the DFT code (49 atoms): 38 s on one H100.", "PBEsol scan of a sheet's lattice constant in the DFT code (3 atoms): 17 s on 8 vCPUs (AMD EPYC).", "PBEsol relaxation of a clean slab, 2 runs (48 atoms): 15 to 191 s each on 16 vCPUs (AMD EPYC, Intel Xeon).", "PBEsol single point of a clean slab, with the search for lower states, in the DFT code (48 atoms): 82 s on 16 vCPUs (Intel Xeon).", "PBEsol states of a free atom in the DFT code (1 atoms): 20 s on 8 vCPUs (AMD EPYC).", "PBEsol points that settle a minimum, and its search for lower states, in the DFT code, 2 runs (49 atoms): 24 to 27 s each on one H100.", "PBEsol points that settle a saddle, and its search for lower states, in the DFT code (49 atoms): 30 s on one H100.", "HSE06+D3(BJ) single point of a clean slab, with the search for lower states, in the DFT code (48 atoms): 46 s on one H100.", "HSE06+D3(BJ) states of a free atom in the DFT code (1 atoms): 105 s on 8 vCPUs (AMD EPYC 9755).", "HSE06+D3(BJ) single point of a clean slab, for its band edges, in the DFT code (48 atoms): 9 s on one H100.", "HSE06+D3(BJ) single points, with the search for lower states, in the DFT code (49 atoms): 378 s on one H100."]}